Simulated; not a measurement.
{"fragment": "P", "formula": "P", "face": "η₂-CuAl(001)", "about": "Part of a network of reactions for the thermal atomic layer deposition of CuAl on itself. The slab was cut from the crystal at rev-vdW-DF2's lattice (a = 12.064, b = 4.085, c = 6.914 Å), and is 11.3 Å thick, with its lowest 70% of atoms held and Al and Cu outermost. That cell is monoclinic, with β = 124.9°. In rev-vdW-DF2 it had the lowest surface energy of 43 endings of 6 low-index faces that aren't polar, each in its smallest cell, at chemical potentials midway between those of the film's equilibria with its two neighbouring solids. In rev-vdW-DF2's tests of this slab with Cl, CO and an adatom, a finer k-mesh than the energies' moved an energy of adsorption by up to 0.02 eV (1.6%), a wider cell (where the site was the same) by 0.01 eV (1.1%), and more held layers by 0.05 eV (3.6%), where the percentages are of those energies' mean size. The film is taken to be this form of the crystal, though it may grow in another, or be amorphous.", "method": "Plane-wave PAW DFT. rev-vdW-DF2 made the structures and vibrations, from starts that learned potentials proposed, and r²SCAN+rVV10, optB88-vdW and RPBE are single points on those structures. optB88-vdW is close kin to rev-vdW-DF2, so their agreement shows little, and RPBE has no dispersion, so it binds large fragments too weakly. A star marks what is adsorbed. Each fragment is alone in its cell on a clean face, where a film that grows is crowded and rough. Energies are electronic, with no zero-point energy unless they say so. The slab is Al60Cu55, with its lowest 80 atoms held, in a cell of 1.23 nm² by 25 Å, with a dipole correction. Its k-mesh is 2×2 shifted for structures and 3×3 shifted for energies, which are extrapolated from a Gaussian smearing of 0.2 eV. Each energy had a search for lower electronic states. rev-vdW-DF2's also tested for a magnet, and the other methods have spin only where it found one. Free molecules and solids were relaxed in rev-vdW-DF2 too, in cells and meshes of their own, and each method has one cutoff for them and the slab. Atoms count as bonded within 1.22 times the sum of their covalent radii plus 0.1 Å, and hollows of different stacking aren't told apart. Wavenumbers are with the slab held still, so by the reduced mass the stretch of a bond to one of its atoms is too low, by up to about half where that atom is much the lighter.", "search": "The learned potential PET-MAD relaxed 32 starts, which were made by docking it at random sites. Another learned potential relaxed 48 more starts. DFT relaxed 2 of the proposed structures.", "known_errors": ["Against 9 binding energies of H, O and small molecules on Ru, Rh and Ir, derived from measurements, the mean absolute error was 0.33 eV (29% of the mean size) in rev-vdW-DF2, 0.49 (43%) in r²SCAN+rVV10, 0.33 (29%) in optB88-vdW and 0.29 (25%) in RPBE. In rev-vdW-DF2, all of them were too strong. RPBE's error is mostly that of NH₃ and two alkanes, which it binds too weakly or not at all. In rev-vdW-DF2, 7 differences between them of over 0.2 eV (0.61 on average) were 25% off, and 100% had the right sign. So rev-vdW-DF2 missed our pass mark (0.2 eV and 25%, with differences under 50% off and 85% right in sign). Trends between faces are barely tested. No measured case had a halogen, a precursor or a large ligand, or was on Mo or a compound.", "No measured case had B, Si, P, a bare cluster or a C–C scission, and the error in an energy of formation grows with each atom.", "A random 75 early fragments were searched again, about three times as hard and from another seed. In rev-vdW-DF2 that found a state over 0.1 eV lower (3% of a mean formation energy) in 6 of them, by at most 0.8 eV. The larger ones among them had had about 50 to 65 starts on PET-MAD, where later ones have 112."], "formation_energy_eV": {"reaction": "PH3(g) → P* + 1.5 H2(g)", "rev-vdW-DF2": -1.37, "r²SCAN+rVV10": -1.37, "optB88-vdW": -1.37, "RPBE": -1.05, "range": "0.32 eV, 25% of their mean size (0.00 eV without RPBE)", "signs": "agree"}, "in_rev-vdW-DF2": {"bonded": "P to 3 Al and 2 Cu", "bonds_to_the_slab_Å": {"P1–Al(s)": [2.46, 2.46, 2.46], "P1–Cu(s)": [2.51, 2.55]}, "bader_charge_e": -1.47, "work_function_eV": {"clean": 4.09, "with_it": 4.29}, "d_band_centre_of_the_bonded_atoms_when_clean_eV": -3.68, "largest_move_of_a_slab_atom_Å": 0.25, "wavenumbers_cm-1": "207 215 235", "poses_and_their_eV_above_it_on_the_structures_mesh": [["P to 3 Al and 2 Cu", 0.0], ["P to 2 Al and 2 Cu", 0.25]], "structure_Å": "P1 0.00 0.00 1.18; Cu(s) -0.01 -0.01 -1.38; Al(s) 2.13 -0.42 0.01; Al(s) -1.40 1.66 0.01; Cu(s) 1.11 1.89 -0.05; Al(s) -1.15 -1.93 0.16"}, "run_times": ["a search for a fragment's poses with the learned potential PET-MAD (116 atoms): 76 s on 16 vCPUs (Intel Xeon).", "relaxations with a learned potential, and not DFT (116 atoms): 4 s on one shared H100.", "rev-vdW-DF2 relaxation of a slab, 3 runs (115 to 116 atoms): 56 to 109 s each on 16 vCPUs (AMD EPYC, Intel Xeon).", "rev-vdW-DF2 single point on a slab, with a search for lower electronic states, 3 runs (115 to 116 atoms): 31 to 521 s each on 16 vCPUs (AMD EPYC).", "r²SCAN+rVV10 single point on a slab, with a search for lower electronic states, 2 runs (115 to 116 atoms): 520 to 564 s each on 16 vCPUs (Intel Xeon).", "optB88-vdW single point on a slab, with a search for lower electronic states, 2 runs (115 to 116 atoms): 45 to 82 s each on 16 vCPUs (AMD EPYC, Intel Xeon).", "RPBE single point on a slab, with a search for lower electronic states, 2 runs (115 to 116 atoms): 65 to 86 s each on 16 vCPUs (AMD EPYC, Intel Xeon).", "rev-vdW-DF2 force constants of an adsorbate by finite differences in the DFT code (116 atoms): 121 s on 16 vCPUs (AMD EPYC)."]}